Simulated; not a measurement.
{"subject": "Diffusion of Si in place of Ti, with one Ti vacancy, along the Σ9 (221)[1-10] symmetric tilt boundary of TiN (rock salt)", "series": ["Vacancies, alone or with a guest, diffusing along the Σ9 (221)[1-10] symmetric tilt boundary of TiN (rock salt), in which the moving element changes", "Diffusion of Si in place of Ti, with one Ti vacancy, along grain boundaries of TiN (rock salt), in which the boundary changes"], "method": "Plane-wave PAW r²SCAN in our DFT code, at a cutoff of 510 eV, with no spin–orbit coupling, zero-point energy, tunnelling or entropy. The periodic cell has 272 sites and one defect, 10.8 Å from its images. Its size is fixed, as are the atoms at its second boundary, 12.6 Å away. The perfect crystal's cell has 128 sites, and meshes that are about as dense. A learned potential proposed the defect's forms and the hops between them, some of several atoms at once, within about 4.5 Å of the boundary. An optimiser of ours then relaxed on r²SCAN's forces the forms that might be lowest, and the forms and saddles of the lowest routes, aiming at 0.03 eV/Å, on 4 k-points and with a Gaussian smearing of 0.25 eV. Those runs had no spin. It passed by those of the host's hops that the potential, corrected by the case's DFT results, put about 0.3 eV or more under their route's top. For some lesser hop it found only a path that stays under the route's top, and no saddle. Hops in which atoms pass from site to site in a ring round the cell were left out. Each relaxed hop was traced from end to end, in steps that move no atom by more than about 1 Å, so a short one may have no points but its ends and its top. No frequencies were calculated. Each energy is a single point on 24 k-points, with a search for lower electronic states, extrapolated from a smearing of 0.15 eV. There the program solves a few k-points and interpolates to the rest, and the search's trials take a coarser mesh. The other methods are such single points on r²SCAN's deciding structures, on 24 k-points, scaled to their own volume of TiN: PBEsol (480 eV, lengths × 0.9931) and RPBE (480 eV, lengths × 1.01). Lengths, charges and moments are r²SCAN's. A route is a chain of hops that carries Si on without end, at least partly along the named direction, and its migration barrier is its highest point over that defect's lowest form. A guest and its vacancy or extra atom travel together, within about half the cell's width, so routes on which they part are left out. Of the host's atoms only Ti was sent from site to site, so forms and routes with antisites weren't sought, though any that turned up count. They could raise or lower the barrier. Each migration barrier counts from the lowest state in its own cell, so where the boundary binds the mover it can have a higher one than the crystal and still carry more.", "known_errors": "In random cases without a gap, a second search, twice as hard and on another potential, changed the easiest direction's value by 0.03 eV on average (2% of the mean value), and by over 0.1 eV in 4 of 32, and the other direction's by 0.02 eV on average (1% of the mean value), and by over 0.1 eV in 3 of 32. In tests, mostly of metals' grain boundaries, a new search in a cell of about twice the area changed the easiest direction's value by 0.15 eV on average (8% of the mean value), and by over 0.1 eV in 7 of 12, and the other direction's by 0.13 eV on average (6% of the mean value), and by over 0.1 eV in 3 of 11. One ordered boundary or interface at 0 K isn't a real one, which is more disordered and has many routes.", "lab_check": "Too few measurements could be compared to pass or fail our migration barriers in conducting compounds. The mean error of r²SCAN was 1.56 eV for 3 loosely measured activation energies of guests in films of TiN (205% of their size, with all of ours too high). Such measurements disagree widely, and a film may have open gaps between its grains.", "clean_boundary": {"method": "r²SCAN", "crystal": "rock salt", "sigma": 9, "disorientation_deg": 38.94, "energy_J_m2": 2.4, "excess_volume_A": 0.6, "roomiest_hole_radius_A": 1.98, "roomiest_hole_radius_in_the_bulk_A": 1.83, "repeat_in_coincidence_cells": 2, "found_by": "A search of 5,439 trials on interatomic potentials, ranked by the learned PET-MAD, varied the grains' slide, the boundary's number of atoms and its repeat, at the crystal's composition. r²SCAN relaxed the lowest candidates, and this is the lowest of those that ended soundly, or the simplest that ties with it. Another form lies within 3% of its energy."}, "doubts": ["Some of these results are doubtful; see the notes after them."], "in_the_perfect_crystal": [{"defect": "Si in place of Ti, with one Ti vacancy", "searched": {"PET-MAD": {"starts": 20, "forms": 7, "paths": 37}, "r²SCAN": {"forms": 3, "paths": 2}}, "forms": [{"form": "A", "Si": {"neighbours_A": {"N": [1.85, 1.93, 1.97, 1.98, 1.98, 1.98]}, "next_atom_beyond_those_A": 3.0, "Voronoi_volume_A3": 7.4, "from_the_nearest_Ti_site_A": 0.01, "Bader_charge_e": 3.08}, "emptiest_Ti_site_before_it_was_emptied": {"neighbours_A": {"N": [2.12, 2.12, 2.12, 2.12, 2.12, 2.12]}, "next_atom_beyond_those_A": 2.99, "Voronoi_volume_A3": 9.5}, "nearest_atom_to_that_site_now_A": 2.16, "Si_to_that_A": 4.23, "over_the_lowest_form_eV": {"r²SCAN": 0.0}}, {"form": "B", "Si": {"neighbours_A": {"N": [1.86, 1.86, 1.95, 1.95, 2.11, 2.14]}, "next_atom_beyond_those_A": 2.9, "Voronoi_volume_A3": 7.7, "from_the_nearest_Ti_site_A": 0.18, "Bader_charge_e": 3.04}, "emptiest_Ti_site_before_it_was_emptied": {"neighbours_A": {"N": [2.12, 2.12, 2.12, 2.12, 2.12, 2.12]}, "next_atom_beyond_those_A": 2.99, "Voronoi_volume_A3": 9.5}, "nearest_atom_to_that_site_now_A": 2.17, "Si_to_that_A": 2.82, "over_the_lowest_form_eV": {"r²SCAN": 0.41}}], "main_hops": [{"hop": 1, "between_forms": ["B", "B"], "atoms_that_move_A": [["Ti", 2.9]], "Ti_at_the_top": {"neighbours_A": {"N": [1.83, 1.94, 2.07, 2.07]}, "next_atom_beyond_those_A": 2.4, "Voronoi_volume_A3": 10.8, "Bader_charge_e": 1.82}, "top_over_its_two_ends_eV": {"r²SCAN": [3.29, 3.29]}, "top_over_the_lowest_form_eV": {"r²SCAN": 3.7}}], "lowest_route_in_any_direction": {"hops_in_a_repeat": 5, "repeat_A": 3.0, "highest_hop": 1, "migration_barrier_eV": {"r²SCAN": 3.7, "PBEsol": 3.97, "RPBE": 3.32}}}], "at_the_boundary": [{"defect": "Si in place of Ti, with one Ti vacancy", "searched": {"PET-MAD": {"starts": 292, "forms": 424, "paths": 645}, "r²SCAN": {"forms": 44, "paths": 29, "further_tops_looked_at": 13}}, "forms": [{"form": "A", "Si": {"height_A": 1.08, "neighbours_A": {"N": [1.75, 1.77, 1.78, 1.78]}, "next_atom_beyond_those_A": 2.65, "Voronoi_volume_A3": 9.9, "from_the_nearest_Ti_site_A": 0.32, "Bader_charge_e": 3.05}, "emptiest_Ti_site_before_it_was_emptied": {"height_A": 2.14, "neighbours_A": {"N": [2.03, 2.1, 2.1, 2.12, 2.12]}, "next_atom_beyond_those_A": 2.88, "Voronoi_volume_A3": 11.0}, "nearest_atom_to_that_site_now_A": 2.04, "Si_to_that_A": 4.33, "host_atoms_well_off_their_sites": 1, "over_the_lowest_form_eV": {"r²SCAN": 0.0}}, {"form": "B", "Si": {"height_A": 0.78, "neighbours_A": {"N": [1.79, 1.81, 1.9]}, "next_atom_beyond_those_A": 2.6, "Voronoi_volume_A3": 12.5, "from_the_nearest_Ti_site_A": 1.61, "Bader_charge_e": 2.0}, "emptiest_Ti_site_before_it_was_emptied": {"height_A": 0.81, "neighbours_A": {"N": [1.94, 2.0, 2.05, 2.15]}, "next_atom_beyond_those_A": 2.83, "Voronoi_volume_A3": 12.6}, "nearest_atom_to_that_site_now_A": 2.02, "Si_to_that_A": 3.07, "host_atoms_well_off_their_sites": 2, "over_the_lowest_form_eV": {"r²SCAN": 0.73}}, {"form": "C", "Si": {"height_A": 0.63, "neighbours_A": {"N": [1.69, 1.74, 1.86]}, "next_atom_beyond_those_A": 2.43, "Voronoi_volume_A3": 11.8, "from_the_nearest_Ti_site_A": 1.57, "Bader_charge_e": 2.23}, "emptiest_Ti_site_before_it_was_emptied": {"height_A": 0.81, "neighbours_A": {"N": [1.94, 2.0, 2.05, 2.15]}, "next_atom_beyond_those_A": 2.83, "Voronoi_volume_A3": 12.6}, "nearest_atom_to_that_site_now_A": 2.06, "Si_to_that_A": 2.13, "host_atoms_well_off_their_sites": 1, "over_the_lowest_form_eV": {"r²SCAN": 0.9}}, {"form": "D", "Si": {"height_A": 0.07, "neighbours_A": {"N": [1.8, 1.89, 1.89, 1.96, 1.99]}, "next_atom_beyond_those_A": 2.86, "Voronoi_volume_A3": 9.0, "from_the_nearest_Ti_site_A": 0.07, "Bader_charge_e": 3.0}, "emptiest_Ti_site_before_it_was_emptied": {"height_A": 0.81, "neighbours_A": {"N": [1.94, 2.0, 2.05, 2.15]}, "next_atom_beyond_those_A": 2.83, "Voronoi_volume_A3": 12.6}, "nearest_atom_to_that_site_now_A": 2.04, "Si_to_that_A": 3.14, "over_the_lowest_form_eV": {"r²SCAN": 1.43}}, {"form": "E", "Si": {"height_A": 0.5, "neighbours_A": {"N": [1.73, 1.75]}, "next_atom_beyond_those_A": 2.59, "Voronoi_volume_A3": 12.4, "from_the_nearest_Ti_site_A": 0.81, "Bader_charge_e": 1.64}, "emptiest_Ti_site_before_it_was_emptied": {"height_A": 1.36, "neighbours_A": {"N": [1.99, 2.06, 2.06, 2.11, 2.16]}, "next_atom_beyond_those_A": 2.74, "Voronoi_volume_A3": 10.6}, "nearest_atom_to_that_site_now_A": 2.11, "Si_to_that_A": 2.84, "over_the_lowest_form_eV": {"r²SCAN": 1.56}}, {"form": "F", "Si": {"height_A": 1.07, "neighbours_A": {"N": [1.75, 1.75, 1.8, 1.87]}, "next_atom_beyond_those_A": 2.67, "Voronoi_volume_A3": 10.1, "from_the_nearest_Ti_site_A": 1.88, "Bader_charge_e": 2.94}, "emptiest_Ti_site_before_it_was_emptied": {"height_A": 1.37, "neighbours_A": {"N": [2.04, 2.09, 2.11, 2.12, 2.12, 2.19]}, "next_atom_beyond_those_A": 2.74, "Voronoi_volume_A3": 9.3}, "nearest_atom_to_that_site_now_A": 2.08, "Si_to_that_A": 3.74, "host_atoms_well_off_their_sites": 3, "over_the_lowest_form_eV": {"r²SCAN": 1.88}}, {"form": "G", "Si": {"height_A": 0.78, "neighbours_A": {"N": [1.79, 1.86, 1.94]}, "next_atom_beyond_those_A": 2.63, "Voronoi_volume_A3": 11.6, "from_the_nearest_Ti_site_A": 1.48, "Bader_charge_e": 1.89, "moment_muB": 0.0}, "emptiest_Ti_site_before_it_was_emptied": {"height_A": 0.07, "neighbours_A": {"N": [1.98, 2.06, 2.07, 2.13, 2.14]}, "next_atom_beyond_those_A": 2.88, "Voronoi_volume_A3": 10.8}, "nearest_atom_to_that_site_now_A": 1.84, "Si_to_that_A": 1.84, "over_the_lowest_form_eV": {"r²SCAN": 1.89}}, {"form": "H", "Si": {"height_A": 0.07, "neighbours_A": {"N": [1.81, 1.86, 1.88, 2.03, 2.05]}, "next_atom_beyond_those_A": 2.79, "Voronoi_volume_A3": 8.7, "from_the_nearest_Ti_site_A": 0.22, "Bader_charge_e": 2.78}, "emptiest_Ti_site_before_it_was_emptied": {"height_A": 0.07, "neighbours_A": {"N": [1.98, 2.06, 2.07, 2.13, 2.14]}, "next_atom_beyond_those_A": 2.88, "Voronoi_volume_A3": 10.8}, "nearest_atom_to_that_site_now_A": 2.13, "Si_to_that_A": 2.91, "over_the_lowest_form_eV": {"r²SCAN": 2.54}}, {"form": "I", "Si": {"height_A": 2.15, "neighbours_A": {"N": [1.77, 1.79, 1.81, 1.81]}, "next_atom_beyond_those_A": 2.45, "Voronoi_volume_A3": 9.1, "from_the_nearest_Ti_site_A": 0.35, "Bader_charge_e": 3.02}, "emptiest_Ti_site_before_it_was_emptied": {"height_A": 0.07, "neighbours_A": {"N": [1.98, 2.06, 2.07, 2.13, 2.14]}, "next_atom_beyond_those_A": 2.88, "Voronoi_volume_A3": 10.8}, "nearest_atom_to_that_site_now_A": 2.13, "Si_to_that_A": 2.96, "over_the_lowest_form_eV": {"r²SCAN": 2.87}}], "main_hops": [{"hop": 1, "between_forms": ["C", "E"], "atoms_that_move_A": [["Ti", 1.84], ["Si", 1.43]], "Si_at_the_top": {"height_A": 0.1, "neighbours_A": {"N": [1.69, 2.0, 2.03]}, "next_atom_beyond_those_A": 2.24, "Voronoi_volume_A3": 11.6, "Bader_charge_e": 1.95}, "top_over_its_two_ends_eV": {"r²SCAN": [1.39, 0.73]}, "top_over_the_lowest_form_eV": {"r²SCAN": 2.29}}, {"hop": 2, "between_forms": ["B", "F"], "atoms_that_move_A": [["Ti", 2.58]], "Ti_at_the_top": {"height_A": 0.54, "neighbours_A": {"N": [1.82, 1.91]}, "next_atom_beyond_those_A": 2.33, "Voronoi_volume_A3": 13.0, "Bader_charge_e": 1.77}, "top_over_its_two_ends_eV": {"r²SCAN": [1.94, 0.78]}, "top_over_the_lowest_form_eV": {"r²SCAN": 2.66}}, {"hop": 3, "between_forms": ["I", "G"], "atoms_that_move_A": [["Si", 1.58]], "Si_at_the_top": {"height_A": 1.74, "neighbours_A": {"N": [1.81, 1.82]}, "next_atom_beyond_those_A": 2.18, "Voronoi_volume_A3": 11.1, "Bader_charge_e": 1.91}, "top_over_its_two_ends_eV": {"r²SCAN": [0.14, 1.12]}, "top_over_the_lowest_form_eV": {"r²SCAN": 3.01}}, {"hop": 4, "between_forms": ["H", "D"], "atoms_that_move_A": [["Ti", 3.13]], "Ti_at_the_top": {"height_A": 0.08, "neighbours_A": {"N": [2.02, 2.03]}, "next_atom_beyond_those_A": 2.37, "Voronoi_volume_A3": 13.3, "Bader_charge_e": 1.68, "moment_muB": 0.83}, "top_over_its_two_ends_eV": {"r²SCAN": [1.72, 2.83]}, "top_over_the_lowest_form_eV": {"r²SCAN": 4.26}}], "lowest_route_along_[1-10]": {"hops_in_a_repeat": 46, "repeat_A": {"[1-10]": 5.98, "[11-4]": 0.0}, "highest_hop": 2, "migration_barrier_eV": {"r²SCAN": 2.66, "PBEsol": 2.76, "RPBE": 2.44}}, "lowest_route_along_[11-4]": {"hops_in_a_repeat": 25, "repeat_A": {"[1-10]": 0.0, "[11-4]": 8.98}, "highest_hop": 4, "migration_barrier_eV": {"r²SCAN": 4.26, "PBEsol": 4.13, "RPBE": 4.13}}}], "result": {"in the perfect crystal": {"migration_barrier_eV": {"r²SCAN": 3.7, "PBEsol": 3.97, "RPBE": 3.32}}, "along [1-10]": {"migration_barrier_eV": {"r²SCAN": 2.66, "PBEsol": 2.76, "RPBE": 2.44}}, "along [11-4]": {"migration_barrier_eV": {"r²SCAN": 4.26, "PBEsol": 4.13, "RPBE": 4.13}}, "segregation_energy_eV_negative_if_bound": {"r²SCAN": -2.12, "PBEsol": -1.87, "RPBE": -1.84}, "easiest_top_over_the_lowest_state_in_the_perfect_crystal_eV": {"r²SCAN": 0.55, "PBEsol": 0.9, "RPBE": 0.59}, "easiest_direction_less_the_perfect_crystal_eV": {"r²SCAN": -1.04, "PBEsol": -1.21, "RPBE": -0.88}, "agreement": "The methods agree on the sign. In r²SCAN, PBEsol and RPBE the migration barrier is lower along the boundary. They span 0.33 eV, or 27% of the largest.", "with_the_segregation_energy_counted": {"about": "That difference plus the segregation energy is the change in the activation energy of the flux that this defect carries, while it's dilute and in equilibrium with the perfect crystal. A strongly bound one soon fills its sites, and then gains less. Another defect may carry more.", "easiest_direction_less_the_perfect_crystal_eV": {"r²SCAN": -3.16, "PBEsol": -3.07, "RPBE": -2.73}, "agreement": "The methods agree on the sign. In r²SCAN, PBEsol and RPBE that flux has a lower activation energy along the boundary. They span 0.43 eV, or 14% of the largest."}, "second_code": "On the same structures and the relaxations' k-points, r²SCAN gives the easiest route a migration barrier of 2.65 eV in our DFT code and 2.64 eV in VASP, 0% apart.", "log10_rates": {"about": "The common logarithm of (kT/h) exp(−E/kT), per second, with that migration barrier as E. The prefactor is assumed, and entropies and correlation are left out, so it may be off by a few powers of ten. It's for a defect that is already there.", "at_100_C": {"easiest direction": {"r²SCAN": -23.0, "PBEsol": -24.4, "RPBE": -20.1, "spread": 4.3}, "perfect crystal": {"r²SCAN": -37.1, "PBEsol": -40.7, "RPBE": -31.9, "spread": 8.8}}, "at_400_C": {"easiest direction": {"r²SCAN": -6.8, "PBEsol": -7.5, "RPBE": -5.1, "spread": 2.4}, "perfect crystal": {"r²SCAN": -14.6, "PBEsol": -16.6, "RPBE": -11.7, "spread": 4.9}}}}, "structures": {"of": "Si in place of Ti, with one Ti vacancy, at the boundary, relaxed in r²SCAN", "cell_A": [[5.9852, 8.9778, 0.0], [-5.9852, 8.9778, 0.0], [0.0, 0.0, 25.1894]], "boundary_at_z_A": 12.59, "symbols": "N N N N N N N N N N N N N N N N Ti Ti Ti Ti Ti Ti Ti Ti Ti Ti Ti Ti Ti Ti Ti Ti N N N N N N N N N N N N N N N N N N N N N N N N N N N N N N N N N N N N N N N N N N N N N N N N N N N N N N N N N N N N N N N N N N N N N N N N N N N N N N N N N N N N N N N N N N N N N N N N N N N N N N N N N N N N N N N N N N N N N N N N Ti Ti Ti Ti Ti Ti Ti Ti Ti Ti Ti Ti Ti Ti Ti Ti Ti Ti Ti Ti Ti Ti Ti Ti Ti Ti Ti Ti Ti Ti Ti Ti Ti Ti Ti Ti Ti Ti Ti Ti Ti Ti Ti Ti Ti Ti Ti Ti Ti Ti Ti Ti Ti Ti Ti Ti Ti Ti Ti Ti Ti Ti Ti Ti Ti Ti Ti Ti Ti Ti Ti Ti Ti Ti Ti Ti Ti Ti Ti Ti Ti Ti Ti Ti Ti Ti Ti Ti Ti Ti Ti Ti Ti Ti Ti Ti Ti Ti Ti Ti Ti Ti Ti Ti Ti Ti Ti Ti Ti Ti Ti Ti Ti Ti Ti Ti Ti Ti Si", "lowest_form_A": [[2.98, 4.45, 0.02], [4.49, 6.99, 0.69], [3.0, 0.48, 1.34], [0.03, 0.4, 1.38], [3.02, 0.4, 23.81], [0.0, 0.48, 23.84], [1.49, 6.99, 24.5], [5.97, 4.45, 25.17], [2.98, 13.43, 0.02], [4.49, 15.97, 0.69], [3.0, 9.46, 1.34], [0.03, 9.38, 1.38], [3.02, 9.38, 23.81], [0.0, 9.46, 23.84], [1.49, 15.97, 24.5], [5.97, 13.43, 25.17], [4.51, 8.87, 0.07], [3.05, 2.56, 0.81], [1.46, 4.84, 1.36], [4.5, 5.07, 1.37], [1.5, 5.07, 23.82], [4.45, 4.84, 23.83], [0.05, 2.56, 24.38], [1.52, 8.87, 25.12], [4.51, 17.85, 0.07], [3.05, 11.54, 0.81], [1.46, 13.82, 1.36], [4.5, 14.05, 1.37], [1.5, 14.05, 23.82], [4.45, 13.82, 23.83], [0.05, 11.54, 24.38], [1.52, 17.85, 25.12], [1.55, 2.98, 2.08], [4.43, 3.0, 2.09], [2.97, 5.49, 2.76], [0.01, 5.47, 2.77], [4.49, 7.99, 3.49], [1.5, 7.98, 3.49], [2.99, 1.5, 4.18], [0.01, 1.5, 4.18], [1.48, 3.99, 4.9], [4.5, 3.98, 4.9], [2.99, 6.48, 5.6], [0.0, 6.49, 5.61], [1.5, 0.01, 6.31], [4.51, 0.01, 6.29], [2.99, 2.5, 7.0], [0.01, 2.5, 7.02], [4.47, 5.0, 7.69], [1.51, 4.99, 7.72], [3.01, 7.49, 8.45], [5.99, 7.49, 8.44], [1.52, 0.99, 9.13], [4.49, 0.99, 9.11], [2.97, 3.5, 9.84], [0.01, 3.56, 9.84], [4.58, 5.96, 10.49], [1.46, 6.02, 10.54], [3.04, 8.66, 11.23], [5.98, 8.04, 11.45], [4.51, 2.01, 11.93], [0.01, 4.52, 12.57], [3.0, 4.52, 12.61], [1.54, 1.93, 13.22], [3.0, 8.47, 13.93], [5.98, 8.56, 14.04], [4.41, 5.99, 14.68], [1.54, 5.96, 14.67], [3.0, 3.48, 15.34], [5.97, 3.51, 15.34], [1.5, 0.99, 16.08], [4.49, 1.0, 16.07], [2.98, 7.48, 16.76], [5.98, 7.48, 16.77], [4.5, 4.99, 17.48], [1.48, 4.99, 17.48], [2.99, 2.49, 18.18], [5.98, 2.49, 18.18], [4.49, -0.0, 18.89], [1.5, 0.0, 18.89], [2.99, 6.48, 19.58], [5.98, 6.48, 19.59], [1.51, 3.98, 20.29], [4.48, 3.98, 20.3], [3.0, 1.5, 21.01], [0.0, 1.49, 21.02], [4.49, 7.98, 21.7], [1.5, 7.98, 21.7], [3.0, 5.47, 22.42], [5.96, 5.49, 22.42], [1.44, 3.0, 23.1], [4.54, 2.98, 23.12], [1.55, 11.96, 2.08], [4.43, 11.98, 2.09], [2.97, 14.47, 2.76], [0.01, 14.45, 2.77], [4.49, 16.96, 3.49], [1.49, 16.96, 3.49], [3.0, 10.48, 4.17], [0.01, 10.48, 4.17], [1.49, 12.96, 4.89], [4.51, 12.96, 4.9], [2.99, 15.46, 5.6], [0.0, 15.46, 5.6], [1.48, 8.98, 6.28], [4.5, 8.98, 6.3], [3.0, 11.48, 7.0], [0.0, 11.48, 6.99], [4.49, 13.97, 7.71], [1.52, 13.97, 7.7], [2.98, 16.46, 8.45], [5.99, 16.48, 8.43], [1.51, 9.98, 9.1], [4.46, 9.97, 9.11], [3.02, 12.46, 9.86], [0.02, 12.45, 9.82], [4.54, 14.98, 10.53], [1.4, 14.91, 10.51], [2.94, 17.56, 11.23], [5.99, 17.5, 11.24], [4.47, 10.92, 13.2], [-0.0, 13.76, 12.52], [3.0, 13.48, 12.6], [1.45, 11.01, 13.23], [2.98, 17.44, 13.93], [5.97, 17.54, 13.95], [4.43, 14.95, 14.67], [1.58, 14.95, 14.69], [3.0, 12.47, 15.36], [5.98, 12.48, 15.36], [1.48, 9.98, 16.06], [4.48, 9.97, 16.07], [3.0, 16.46, 16.76], [5.98, 16.45, 16.75], [4.5, 13.96, 17.48], [1.49, 13.96, 17.48], [2.99, 11.47, 18.18], [5.98, 11.47, 18.18], [4.49, 8.98, 18.88], [1.49, 8.98, 18.88], [2.99, 15.46, 19.59], [5.98, 15.45, 19.59], [1.5, 12.96, 20.29], [4.48, 12.96, 20.3], [3.0, 10.47, 21.01], [0.0, 10.47, 21.02], [4.49, 16.96, 21.69], [1.5, 16.96, 21.7], [3.0, 14.45, 22.42], [5.96, 14.47, 22.43], [1.44, 11.98, 23.1], [4.54, 11.96, 23.12], [5.93, 7.45, 2.14], [3.05, 7.5, 2.14], [1.48, 1.0, 2.7], [4.52, 1.02, 2.73], [5.98, 3.47, 3.41], [2.99, 3.53, 3.54], [1.49, 5.97, 4.16], [4.48, 5.97, 4.19], [0.01, 8.48, 4.88], [2.99, 8.48, 4.89], [4.48, 1.98, 5.58], [1.5, 1.99, 5.6], [0.01, 4.49, 6.3], [2.98, 4.5, 6.34], [1.53, 7.0, 7.02], [4.5, 7.0, 7.02], [-0.0, 0.54, 7.79], [3.01, 0.5, 7.68], [4.49, 3.01, 8.41], [1.47, 2.95, 8.5], [0.01, 5.53, 9.04], [2.97, 5.5, 9.17], [4.46, 8.03, 9.83], [1.51, 7.98, 9.9], [5.92, 1.5, 10.47], [3.05, 1.51, 10.42], [4.44, 3.88, 11.22], [1.48, 4.17, 11.2], [4.46, 0.11, 12.52], [1.48, 0.05, 12.69], [2.91, 6.39, 13.41], [4.5, 4.14, 13.96], [1.48, 3.9, 13.94], [2.92, 1.47, 14.73], [-0.02, 1.56, 14.62], [4.5, 7.96, 15.31], [1.47, 7.98, 15.31], [-0.01, 5.51, 15.98], [2.98, 5.44, 16.14], [4.49, 2.99, 16.74], [1.5, 3.0, 16.76], [5.96, 0.49, 17.45], [3.01, 0.48, 17.5], [1.5, 6.98, 18.18], [4.48, 6.99, 18.18], [5.98, 4.51, 18.86], [3.0, 4.47, 18.92], [1.49, 1.99, 19.6], [4.49, 1.99, 19.59], [5.98, 8.47, 20.28], [3.0, 8.48, 20.31], [1.49, 5.96, 21.0], [4.48, 5.98, 21.02], [5.98, 3.52, 21.64], [2.99, 3.46, 21.78], [1.53, 1.01, 22.46], [4.47, 0.99, 22.49], [0.06, 7.5, 23.05], [2.94, 7.44, 23.05], [5.93, 16.42, 2.14], [3.05, 16.48, 2.14], [1.48, 9.98, 2.69], [4.52, 10.0, 2.73], [5.98, 12.44, 3.42], [3.0, 12.5, 3.54], [1.5, 14.97, 4.17], [4.49, 14.94, 4.18], [0.01, 17.47, 4.9], [2.99, 17.45, 4.89], [4.49, 10.98, 5.6], [1.5, 10.97, 5.59], [0.01, 13.45, 6.26], [3.0, 13.49, 6.33], [1.48, 15.98, 7.02], [4.47, 15.98, 7.02], [0.02, 9.48, 7.72], [2.98, 9.46, 7.66], [4.52, 11.96, 8.48], [1.51, 11.99, 8.41], [0.0, 14.39, 9.0], [3.02, 14.45, 9.17], [4.46, 16.93, 9.89], [1.54, 17.04, 9.84], [2.99, 10.47, 10.32], [4.52, 13.12, 11.19], [1.56, 12.99, 11.24], [5.99, 15.46, 11.83], [4.5, 9.04, 12.67], [1.49, 9.1, 12.64], [3.02, 15.34, 13.43], [4.52, 12.91, 13.93], [1.49, 12.93, 13.97], [2.99, 10.49, 14.63], [0.06, 10.52, 14.7], [4.51, 16.97, 15.28], [1.46, 16.93, 15.32], [0.01, 14.48, 16.01], [3.0, 14.44, 16.15], [4.49, 11.96, 16.76], [1.48, 11.98, 16.76], [6.0, 9.48, 17.46], [2.98, 9.48, 17.48], [1.49, 15.96, 18.18], [4.5, 15.96, 18.18], [5.98, 13.48, 18.85], [3.0, 13.44, 18.91], [1.5, 10.96, 19.6], [4.49, 10.96, 19.6], [5.98, 17.46, 20.28], [2.99, 17.46, 20.3], [1.49, 14.94, 21.01], [4.48, 14.96, 21.03], [5.99, 12.5, 21.64], [2.98, 12.44, 21.77], [1.53, 9.99, 22.46], [4.47, 9.98, 22.49], [0.06, 16.48, 23.05], [2.94, 16.42, 23.05], [5.97, 6.26, 11.51]], "top_of_the_easiest_route_A": [[2.98, 4.45, 0.02], [4.49, 6.99, 0.69], [3.0, 0.48, 1.34], [0.03, 0.4, 1.38], [3.02, 0.4, 23.81], [0.0, 0.48, 23.84], [1.49, 6.99, 24.5], [5.97, 4.45, 25.17], [2.98, 13.43, 0.02], [4.49, 15.97, 0.69], [3.0, 9.46, 1.34], [0.03, 9.38, 1.38], [3.02, 9.38, 23.81], [0.0, 9.46, 23.84], [1.49, 15.97, 24.5], [5.97, 13.43, 25.17], [4.51, 8.87, 0.07], [3.05, 2.56, 0.81], [1.46, 4.84, 1.36], [4.5, 5.07, 1.37], [1.5, 5.07, 23.82], [4.45, 4.84, 23.83], [0.05, 2.56, 24.38], [1.52, 8.87, 25.12], [4.51, 17.85, 0.07], [3.05, 11.54, 0.81], [1.46, 13.82, 1.36], [4.5, 14.05, 1.37], [1.5, 14.05, 23.82], [4.45, 13.82, 23.83], [0.05, 11.54, 24.38], [1.52, 17.85, 25.12], [1.55, 2.98, 2.07], [4.43, 3.0, 2.08], [2.97, 5.49, 2.76], [0.01, 5.47, 2.76], [4.49, 7.98, 3.49], [1.49, 7.98, 3.49], [2.99, 1.5, 4.17], [0.01, 1.49, 4.17], [1.48, 3.99, 4.88], [4.5, 3.98, 4.9], [2.99, 6.48, 5.6], [0.0, 6.49, 5.59], [1.49, 0.0, 6.28], [4.49, 0.01, 6.28], [2.98, 2.51, 7.0], [-0.01, 2.5, 6.99], [4.49, 4.99, 7.72], [1.47, 4.99, 7.7], [3.0, 7.48, 8.42], [5.98, 7.48, 8.43], [1.5, 1.01, 9.1], [4.47, 1.03, 9.1], [2.99, 3.48, 9.88], [-0.01, 3.51, 9.83], [4.49, 5.97, 10.42], [1.41, 5.98, 10.52], [3.02, 8.5, 11.21], [6.0, 8.57, 11.2], [4.51, 1.98, 13.3], [-0.03, 4.55, 12.58], [3.0, 4.52, 12.61], [1.48, 1.98, 13.26], [3.02, 8.51, 13.92], [6.02, 8.48, 13.94], [4.46, 5.98, 14.65], [1.57, 5.98, 14.68], [3.0, 3.51, 15.39], [5.94, 3.47, 15.42], [1.49, 1.01, 16.08], [4.51, 1.0, 16.08], [3.0, 7.49, 16.76], [5.99, 7.48, 16.77], [4.49, 4.99, 17.51], [1.5, 4.99, 17.51], [2.98, 2.49, 18.22], [5.99, 2.49, 18.19], [4.5, -0.0, 18.89], [1.5, -0.0, 18.88], [3.0, 6.48, 19.6], [5.99, 6.48, 19.6], [1.51, 3.98, 20.3], [4.48, 3.98, 20.31], [3.0, 1.49, 21.02], [0.0, 1.49, 21.02], [4.49, 7.98, 21.7], [1.5, 7.98, 21.7], [3.0, 5.47, 22.43], [5.97, 5.49, 22.43], [1.44, 3.0, 23.11], [4.55, 2.98, 23.12], [1.55, 11.96, 2.07], [4.43, 11.98, 2.08], [2.96, 14.47, 2.76], [0.01, 14.45, 2.77], [4.49, 16.96, 3.49], [1.49, 16.96, 3.49], [2.99, 10.47, 4.17], [0.0, 10.48, 4.17], [1.48, 12.96, 4.89], [4.5, 12.96, 4.89], [2.98, 15.46, 5.58], [-0.01, 15.46, 5.6], [1.49, 8.98, 6.3], [4.48, 8.98, 6.31], [2.99, 11.47, 6.99], [-0.0, 11.48, 7.01], [4.48, 13.97, 7.67], [1.5, 13.96, 7.7], [2.99, 16.47, 8.41], [5.98, 16.46, 8.42], [1.48, 9.96, 9.11], [4.5, 9.97, 9.11], [2.97, 12.48, 9.84], [-0.0, 12.48, 9.87], [4.41, 15.04, 10.61], [1.58, 15.0, 10.52], [3.01, 17.42, 11.22], [5.97, 17.47, 11.24], [4.49, 10.97, 11.94], [-0.06, 13.42, 12.56], [2.92, 13.77, 12.51], [1.48, 10.91, 11.94], [3.02, 17.56, 14.02], [5.99, 17.52, 13.96], [4.48, 14.95, 14.78], [1.49, 15.0, 14.88], [3.04, 12.45, 15.33], [5.95, 12.49, 15.33], [1.52, 9.99, 16.05], [4.49, 9.98, 16.06], [3.01, 16.46, 16.78], [5.99, 16.46, 16.76], [4.5, 13.96, 17.49], [1.49, 13.96, 17.5], [3.0, 11.48, 18.18], [6.0, 11.47, 18.21], [4.49, 8.98, 18.9], [1.51, 8.98, 18.9], [3.0, 15.46, 19.59], [5.99, 15.46, 19.59], [1.51, 12.96, 20.3], [4.48, 12.96, 20.3], [3.0, 10.47, 21.02], [0.01, 10.47, 21.02], [4.49, 16.96, 21.7], [1.5, 16.96, 21.7], [3.0, 14.45, 22.42], [5.96, 14.47, 22.43], [1.44, 11.98, 23.11], [4.54, 11.96, 23.12], [5.93, 7.45, 2.14], [3.05, 7.5, 2.14], [1.48, 1.0, 2.69], [4.52, 1.01, 2.73], [5.96, 3.47, 3.42], [3.0, 3.52, 3.54], [1.48, 5.98, 4.16], [4.48, 5.96, 4.19], [0.0, 8.48, 4.88], [2.98, 8.47, 4.89], [4.48, 2.0, 5.59], [1.49, 2.0, 5.58], [-0.0, 4.49, 6.29], [2.98, 4.5, 6.3], [1.49, 6.99, 7.02], [4.5, 6.98, 7.02], [0.02, 0.5, 7.71], [2.99, 0.5, 7.69], [4.48, 3.02, 8.44], [1.49, 3.0, 8.44], [-0.05, 5.47, 9.08], [2.92, 5.48, 9.13], [4.47, 7.89, 9.9], [1.54, 7.94, 9.88], [2.98, 1.48, 10.37], [4.47, 4.24, 11.2], [1.51, 4.12, 11.23], [4.49, 0.1, 12.7], [1.53, 0.04, 12.64], [3.0, 6.38, 13.43], [4.55, 3.92, 13.98], [1.45, 3.93, 13.96], [2.98, 1.56, 14.65], [0.1, 1.52, 14.7], [4.54, 7.99, 15.29], [1.46, 7.99, 15.29], [0.08, 5.5, 16.04], [3.02, 5.46, 16.14], [4.46, 2.99, 16.84], [1.48, 3.0, 16.77], [6.04, 0.5, 17.46], [3.01, 0.52, 17.48], [1.5, 6.99, 18.18], [4.5, 6.98, 18.19], [5.98, 4.49, 18.87], [3.0, 4.49, 18.9], [1.5, 1.99, 19.6], [4.49, 1.97, 19.63], [5.98, 8.48, 20.3], [3.0, 8.48, 20.3], [1.5, 5.96, 21.02], [4.48, 5.98, 21.04], [6.0, 3.52, 21.65], [2.98, 3.47, 21.78], [1.53, 1.02, 22.45], [4.47, 1.0, 22.49], [0.06, 7.5, 23.05], [2.94, 7.45, 23.05], [5.93, 16.43, 2.14], [3.05, 16.48, 2.13], [1.48, 9.98, 2.7], [4.52, 10.0, 2.74], [5.99, 12.45, 3.41], [2.98, 12.5, 3.54], [1.49, 14.96, 4.17], [4.48, 14.94, 4.16], [-0.0, 17.45, 4.88], [2.98, 17.47, 4.89], [4.48, 10.96, 5.57], [1.5, 10.97, 5.59], [0.01, 13.46, 6.28], [2.98, 13.47, 6.32], [1.49, 15.96, 7.01], [4.48, 15.96, 6.98], [-0.03, 9.48, 7.7], [2.99, 9.48, 7.72], [4.48, 11.98, 8.4], [1.49, 11.99, 8.44], [0.06, 14.48, 9.15], [3.0, 14.45, 9.05], [4.51, 17.04, 9.8], [1.42, 17.02, 9.83], [5.9, 10.51, 10.45], [3.0, 10.5, 10.53], [4.47, 12.86, 11.22], [0.07, 10.43, 10.47], [5.99, 15.43, 11.86], [4.53, 9.08, 12.51], [1.52, 9.02, 12.54], [0.99, 14.91, 13.14], [4.41, 13.24, 13.98], [1.44, 12.78, 11.37], [3.03, 10.48, 14.79], [-0.09, 10.53, 14.76], [4.48, 16.85, 15.3], [1.54, 16.98, 15.35], [-0.06, 14.42, 16.05], [2.97, 14.42, 16.09], [4.54, 11.99, 16.78], [1.51, 12.01, 16.68], [5.95, 9.48, 17.47], [3.0, 9.48, 17.48], [1.51, 15.96, 18.17], [4.49, 15.96, 18.17], [5.98, 13.48, 18.89], [3.0, 13.44, 18.93], [1.49, 10.97, 19.59], [4.5, 10.97, 19.6], [5.98, 17.45, 20.29], [3.0, 17.44, 20.32], [1.49, 14.94, 21.0], [4.49, 14.96, 21.02], [5.98, 12.5, 21.66], [2.99, 12.44, 21.78], [1.52, 9.99, 22.46], [4.47, 9.97, 22.5], [0.07, 16.48, 23.05], [2.94, 16.42, 23.05], [8.91, 6.42, 11.63]]}, "notes_on_the_results": {"doubts": ["For Si in place of Ti, with one Ti vacancy, at the boundary: the final single point at its highest point along [11-4] is magnetic, which lowers it by 0.08 eV in r²SCAN, and it wasn't relaxed in that state."]}, "run_times": ["search for forms and paths on the learned potential PET-MAD (271 atoms): 14,281 s on 16 vCPUs (Intel Xeon).", "r²SCAN relaxations of forms, paths and saddles in our DFT code, 22 runs (271 atoms): 22 to 178 s each on one H100.", "force constants on the learned potential PET-MAD, from which DFT's optimiser starts, 20 runs (271 atoms): 69 to 423 s each on 8 vCPUs (AMD EPYC, Intel Xeon).", "search for forms and paths on the learned potential PET-MAD, 13 runs (127 to 271 atoms): 2 to 2,615 s each on 8 vCPUs (AMD EPYC, Intel Xeon).", "r²SCAN single point, with a search for lower electronic states, in our DFT code, 14 runs (271 to 272 atoms): 74 to 144 s each on one H100.", "PBEsol stresses of the perfect crystal, for its lattice, in our DFT code (2 atoms): 5 s on 16 vCPUs (AMD EPYC).", "PBEsol single point, with a search for lower electronic states, in our DFT code, 4 runs (271 to 272 atoms): 40 to 65 s each on one H100.", "RPBE stresses of the perfect crystal, for its lattice, in our DFT code (2 atoms): 5 s on 16 vCPUs (AMD EPYC).", "RPBE single point, with a search for lower electronic states, in our DFT code, 4 runs (271 to 272 atoms): 41 to 60 s each on one H100.", "r²SCAN relaxations of forms, paths and saddles in our DFT code, 6 runs (127 atoms): 320 to 1,824 s each on 8 vCPUs (AMD EPYC).", "r²SCAN single point, with a search for lower electronic states, in our DFT code, 4 runs (127 to 128 atoms): 266 to 416 s each on 16 vCPUs (AMD EPYC).", "PBEsol single point, with a search for lower electronic states, in our DFT code, 2 runs (127 atoms): 20 to 23 s each on one H200.", "RPBE single point, with a search for lower electronic states, in our DFT code, 2 runs (127 atoms): 18 to 23 s each on one H200.", "PBEsol single point, with a search for lower electronic states, in our DFT code (128 atoms): 151 s on 16 vCPUs (AMD EPYC).", "RPBE single point, with a search for lower electronic states, in our DFT code (128 atoms): 141 s on 16 vCPUs (AMD EPYC)."]}